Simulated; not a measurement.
{"formula": "Sc2Co", "space_group": "I4/mmm", "property": "magnetic moments under pressure", "method": {"name": "r²SCAN, from cells of slightly less and more volume with the shape and atoms relaxed, at 0 K", "program": "dft", "known_error": "In our tests of r²SCAN on three strongly magnetic metals, the net moment's fall with pressure was within 12% of the measured one in two of them, but three times too small in YFe₂, and in 29 crystals whose d ln m/d ln V was 1 or more, another meta-GGA found no magnetic order in half, and typically differed by a factor of two in the rest."}, "notes": ["The remaining notes are on the crystal's structure and ground state.", "r²SCAN can give a metal moments that are too large, or that the real one lacks, and can choose the wrong order."], "values": {"log_moment_slope_with_log_volume": 0.76, "hydrostatic_bulk_modulus_GPa": 75.4}, "structure": {"cell": {"a": 3.186, "c": 11.303}, "sites": [["Sc", "4e", 0, 0, 0.3661], ["Co", "2a", 0, 0, 0]], "relaxed_in": "r²SCAN", "starting_structure": "a calculated one from the Alexandria database"}, "ground_state": {"method": "r²SCAN", "program": "dft", "energy_above_hull_meV_per_atom": 0, "magnetic_order": "ferromagnetic"}, "notes_on_the_results": {"notes": ["With 2% less and more volume (steps of 0.02 in ln V), and the shape and atoms relaxed, in the same magnetic order, the pressure changes by +1.57 and −1.45 GPa, which is a bulk modulus of 75.4 GPa. Each 1% of volume changes a by 0.30% and c by 0.40%.", "The integral of the spin density's size, which is 0.75 μB per atom, changes by −1.50% when squeezed and by +1.53% when stretched, so d ln m/d ln V is 0.76. The net moment doesn't change."]}, "run_times": {"this_property": ["r²SCAN relaxation in a fixed cell, 5 runs (3 atoms, 3,888 k-points, spin-polarised): from 5 s (1 step) to 21 s (3 steps) on 16 vCPUs, summing to 64 s."]}}